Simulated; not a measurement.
{"formula": "NiPdGe2", "space_group": "Pmc2_1", "property": "relaxed structure and formation energy", "method": {"name": "r²SCAN", "program": "dft", "known_error": "On alloys and other crystals with few anions or none in our tests, it missed measured formation enthalpies by 0.05 eV per atom and volumes by 1.5% on average. Its competing phases and elements may have used any of our builds. Put on one zero, their energies agreed within 0.13 meV per atom in nine of ten, but about one magnetic run in fifty ended in another state."}, "notes": ["A learned potential took the relaxation's first steps, and DFT finished it. No distortion of lower symmetry was looked for, except any that an order of spins or orbitals brings, so the crystal may be unstable against one.", "The hull is built from a list of measured and predicted phases of these elements, in the same method. Most of those were relaxed by a learned potential and then loosely by DFT, which in a few left the potential's cell as it was.", "In our tests the cohesive energies of 22 transition metals missed by 0.4 eV per atom on average, and a compound carries its elements' errors in proportion.", "The states at the Fermi level are averaged over about 0.1 eV.", "A label such as Ge1 counts that element's sites, in the structure's order.", "Our list of phases has no other structure of this formula, so none was compared.", "The relaxed crystal is itself among the listed phases, one from the Materials Project."], "structure": {"cell": {"a": 3.486, "b": 6.07, "c": 5.558}, "sites": [["Ni", "2a", 0, 0.0535, 0], ["Pd", "2b", 0.5, 0.4357, 0.0059], ["Ge", "2a", 0, 0.3111, 0.3204], ["Ge", "2b", 0.5, 0.1481, 0.6949]], "relaxed_in": "r²SCAN", "before_relaxation": {"source": "a calculated one from the Materials Project", "space_group": "Pmc2_1", "cell": {"a": 3.559, "b": 6.08, "c": 5.59}, "sites": [["Ni", "2a", 0, 0.055, 0], ["Pd", "2b", 0.5, 0.4333, 0.0081], ["Ge", "2a", 0, 0.3143, 0.3226], ["Ge", "2b", 0.5, 0.1444, 0.6956]]}}, "values": {"formation_energy_eV_per_atom": -0.329, "energy_above_hull_meV_per_atom": 12, "cohesive_energy_eV_per_atom": 4.46, "band_gap_eV": 0.0, "states_at_fermi_level_per_eV_per_atom": 0.27, "unenhanced_sommerfeld_coefficient_mJ_per_K2_per_mol_of_atoms": 0.65, "density_g_per_cm3": 8.76, "volume_Å3_per_atom": 14.7, "magnetic_order": "none", "dimensions_of_bonding": 3, "is_polar": true, "nearest_neighbours_Å": {"Ni–Ge": 2.37, "Pd–Ge": 2.46}, "neighbours": {"Ni": "6 Ge at 2.37 to 2.50 Å, 2 Ni at 2.85 Å and 2 Pd at 2.90 Å", "Pd": "6 Ge at 2.46 to 2.74 Å, 2 Pd at 2.89 Å and 2 Ni at 2.90 Å", "Ge1": "2 Ni at 2.37 and 2.43 Å and 4 Pd (2 at 2.54 and 2 at 2.58 Å)", "Ge2": "4 Ni (2 at 2.39 and 2 at 2.50 Å) and 2 Pd at 2.46 and 2.74 Å"}, "shortest_distances_of_other_pairs_Å": {"Ge–Ge": 2.89}, "lowest_mixture_of_other_formulas": [{"formula": "NiGe", "space_group": "Pnma", "share_of_atoms": 0.5, "formation_energy_eV_per_atom": -0.263, "structure_is_from": "the Materials Project"}, {"formula": "PdGe", "space_group": "Pnma", "share_of_atoms": 0.5, "formation_energy_eV_per_atom": -0.418, "structure_is_from": "the Materials Project"}], "energy_above_that_mixture_meV_per_atom": 12}, "notes_on_the_results": {"notes": ["The formation energy is relative to ferromagnetic fcc Ni, fcc Pd (ferromagnetic in r²SCAN, unlike the real metal; the moments lower that metal by about 10 meV per Pd atom) and diamond Ge.", "No lower state came from starting with parallel spins.", "Its electrons could fill whole bands, but these overlap the next by at least 1.87 eV."]}, "run_times": {"relaxation_and_ground_state": ["r²SCAN single point, 5 runs (8 atoms): from 7 s (280 k-points, light settings) to 35 s (672 k-points) on 4 vCPUs (Intel Xeon), summing to 1.7 min.", "r²SCAN relaxation, 2 runs (8 atoms): 26 s (320 k-points, 7 steps) and 97 s (672 k-points, 6 steps) on 4 vCPUs.", "r²SCAN single point with band energies (8 atoms, 400 k-points, bands at 315 k-points): 17 s on 16 vCPUs (AMD EPYC).", "Together these used 20 vCPU-minutes."]}}